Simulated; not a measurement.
{"formula": "LaMg2GaGe", "space_group": "I4mm", "property": "optical response and colour of a metal", "method": {"name": "r²SCAN", "program": "dft", "known_error": "In our tests on 21 metals, its reflectance near 633 nm missed the measured one by 4 percentage points in the median, but by 19 to 28 in copper, TiN and AuAl₂, and in an earlier test by 38 in VN."}, "notes": ["The spectrum is that of independent particles, without local fields or spin–orbit coupling. The free electrons' damping isn't calculated, but taken as 0.1 eV. The transitions between bands are smeared by 0.1 eV, and their lifetimes, which would smooth peaks and dips, are left out.", "A reflectance is a flat surface's at normal incidence, and the colour is that of its mirror reflection in daylight. They and ε are means over polarisations. The film is free-standing and has that mean ε, and the sunlight is AM1.5G. The sphere is far smaller than the wavelength, and a value for a range is a mean over photon energy.", "These are the figures of the magnetic order that is given, and can change much with that order. The plasma energy and colour can be far off if the moments are false. r²SCAN misplaces the f levels of La, so the transitions from or to them are unreliable.", "The lowest plasmon is taken as the first energy at which ε₁ rises through zero with an ε₂ under 2, or under 5 if that zero is sharp. The strongest peak of energy loss can lie far higher. Over 8 eV ε₁ often grazes zero, so the plasmon can be many eV wide, and another zero could have counted. Its energy hasn't been tested against measurement."], "caution": "The crystal's structure or ground state is in some doubt; see the notes after the results.", "values": {"unscreened_plasma_energy_of_free_electrons_eV": 3.75, "least_unscreened_plasma_energy_over_polarisations_eV": 3.33, "polarisation_of_plasmon_and_onset": "along c", "lowest_plasmon_eV": 13.14, "interband_onset_eV": null, "reflectance_percent": {"450 nm": 52, "550 nm": 51, "633 nm": 53, "650 nm": 53}, "permittivity_at_633_nm": {"ε1": 0.82, "ε2": 20}, "interband_ε2": {"0.5 eV": 66, "0.75 eV": 34, "1 eV": 21, "1.25 eV": 22, "1.5 eV": 19, "2 eV": 19, "3 eV": 14, "5 eV": 8.2}, "colour_CIELAB": {"L*": 77, "a*": 2, "b*": 0, "C*": 2}, "sunlight_absorbed_by_an_opaque_piece_percent": 44, "daylight_through_a_10_nm_film_percent": 26, "width_of_hyperbolic_range_eV": 0.0, "absorption_of_a_small_sphere_in_water_um2_per_um3": {"400 to 700 nm": 15, "700 to 1350 nm": 6.6}, "mean_interband_ε2_from_800_to_2500_nm": 29}, "structure": {"cell": {"a": 4.404, "c": 11.645}, "sites": [["La", "2a", 0, 0, 0], ["Mg", "4b", 0, 0.5, 0.2483], ["Ga", "2a", 0, 0, 0.3882], ["Ge", "2a", 0, 0, 0.6032]], "relaxed_in": "r²SCAN", "starting_structure": "a calculated one from the Open Quantum Materials Database"}, "ground_state": {"method": "r²SCAN", "program": "dft", "energy_above_hull_meV_per_atom": 18, "magnetic_order": "ferromagnetic"}, "notes_on_the_results": {"notes": ["The free electrons' plasma energy is 3.75 eV (3.3 across c and 4.5 along c). The plasmon is given for light polarised along c, where the crystal conducts best. With the transitions between bands, the lowest plasmon lies at 13.14 eV, where that polarisation's ε₁ rises through zero and ε₂, with the free electrons' part, is 0.23.", "For light polarised along c, the ε₂ of the transitions between bands is already over 1 at 0.3 eV, the lowest energy that is looked at, so no onset is given. A clear window, in which it stays under 1 just above the plasmon, is looked for only where the plasmon lies under 5 eV.", "At 633 nm, by axis, ε is 2.5 + 20i across c and −2.5 + 19i along c. Depending on the polarisation, it reflects 51% across c and 56% along c, a contrast of 4 points by the unrounded values.", "The absorption of a small sphere of it in water has no strong, clear peak between 0.5 and 5 eV, but rises to 63 μm² per μm³ by 5 eV. The sphere's plasmon needs ε₁ near −3.5 and a small ε₂.", "From 1.17 eV to 2.78 eV, ε₁ is negative for one polarisation and positive for another. But to count as hyperbolic it has to be larger in size than ε₂ in both, and no such range is 0.05 eV wide. Within that stretch it comes nearest at 1.61 eV, where ε is 4.5 + 18i across c and −5.4 + 22i along c.", "The remaining notes are on the crystal's structure and ground state.", "DFT often gives a metal weak moments that the real one lacks, so this one's may not be real."]}, "run_times": {"this_property": ["r²SCAN single point with independent-particle optics (5 atoms, 864 k-points, 75 bands, k·p interpolation between the k-points, spin-polarised): 2.0 min on 4 vCPUs (AMD EPYC)."]}}